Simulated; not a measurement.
{"reaction": "Fe(chd)(CO)3 → Fe(CO)3 + chd", "what": "Loss of chd from tricarbonyl(1,3-cyclohexadiene)iron as a neutral molecule, in the gas", "ligands": {"chd": "1,3-cyclohexadiene", "CO": "carbonyl"}, "about": "Each species is calculated as one uncharged molecule in vacuum, in its lowest form found, whatever its form in a real solid, liquid or vapour. Molecules are chosen to fill series, and some have never been made.", "series": ["Loss of L from Fe(CO)3L as a neutral molecule, in the gas"], "method": {"program": "The DFT code, in Gaussian basis sets, with all electrons and scalar relativity (X2C).", "structures": "Shapes, conformers and spins were searched with the learned potential OrbMol-v2. The lowest few of each spin were then relaxed in PBE0-D3(BJ), which also gave the harmonic vibrations. That used x2c-TZVPPall on C and H, and the energies' basis on other atoms.", "energies": "Single points on those structures, each with a search for lower electronic states, in x2c-TZVPPall (quadruple zeta from K on) with added diffuse functions, and with no counterpoise correction. Open shells are unrestricted, and so is a singlet where that lowers it. Each species has the spin that is lowest in ωB97M-V, which is the main method. ωB97M(2) is a double hybrid. Its second-order term can fail badly for a partly filled d shell, above all in the first row.", "CCSD(T)": "On restricted Hartree–Fock orbitals, in x2c-TZVPPall, plus MP2's change on going to x2c-QZVPPall with added diffuse functions. Hf to Hg instead have cc-pwCVTZ-PP and cc-pwCVQZ-PP, with core potentials. The valence is correlated, with any shells just under it, and the rest is frozen. It isn't extrapolated to a complete basis.", "thermal_terms": "An ideal gas at 1 bar, of rigid rotors with PBE0-D3(BJ)'s unscaled harmonic vibrations. The entropy of modes under about 100 cm⁻¹ is damped by Grimme's formula. Only one conformer counts, so entropies and free energies of floppy molecules are rough. All the methods share these terms, and the spin–orbit shift.", "charges_and_bond_orders": "Intrinsic charges and spin populations come from the DFT code's own form of intrinsic atomic orbitals, and bond orders are Wiberg–Mayer indices in similar orbitals.", "spin_orbit_coupling": "Only degenerate radicals' first-order lowering is counted, from their PBE0 orbitals, or for a free atom from the DFT code's built-in PBE atom."}, "check_against_measurements": "This reaction counts as unchecked, as the check had too few cases like it. On 25 measured binding enthalpies of neutral ligands (mostly CO on transition metals, and amines and ethers on group 13), ωB97M-V is off by a mean of 13 kJ/mol (12%), and misses the marks that were set beforehand.", "check_of_the_search": "Of 139 random reactions that were searched again, with 2.5 times the effort and other random starts, 0 of 263 species and 2 of 32 saddles came out over 4 kJ/mol lower. The largest fall in a barrier was 41 kJ/mol (13%). The reaction enthalpies moved by a mean of 0.1 kJ/mol (0.04%). That leaves out 1 whose repeat hadn't ended.", "doubts": ["Some of these results are doubtful; see the notes after them."], "products_less_reactants": {"enthalpy_at_298_K_kJ_per_mol": {"ωB97M-V": 229.3, "PBE0-D3(BJ)": 227.9, "r²SCAN-D4": 265.9, "ωB97M(2)": 417.3, "CCSD(T)": 323.8}, "agreement": "The 5 values agree on its sign. They span 189 kJ/mol, or 83% of ωB97M-V's.", "its_parts_kJ_per_mol": {"ωB97M-V electronic energy": 241.4, "spin–orbit shift": 0.0, "PBE0-D3(BJ) zero-point energy": -16.9, "heating to 298 K": 4.7}, "PBE0-D3(BJ)_entropy_at_298_K_J_per_mol_K": 226, "ωB97M-V_Gibbs_energy_at_1_bar_kJ_per_mol": {"298 K": 162, "500 K": 115, "700 K": 69}, "D3(BJ)_dispersion's_part_of_PBE0's_value_kJ_per_mol": 22.4}, "the_broken_bond_in_PBE0-D3(BJ)": {"ligand": "chd", "binds": "by 4 of its 4 possible donor atoms", "distances_Å": {"Fe–C": [2.032, 2.033, 2.086, 2.087]}, "sum_of_those_bonds'_orders": 1.46, "ligand's_intrinsic_charge_e": -0.31, "ligand's_Bader_charge_e": -0.23, "electronic_energy_to_part_the_unrelaxed_fragments_kJ_per_mol": 435, "their_relaxation_afterwards_kJ_per_mol": {"the rest": -22, "the ligand": -172}}, "ceilings_on_the_rate": {"method": "A rough ceiling, as no path was searched: the equilibrium constant, times the rate at which the two products would rejoin if every collision of hard spheres 5 Å across did so, and at most kT/h. A barrier to rejoining, a change of spin or the need to line up makes the real rate lower, perhaps by powers of ten. It's the forward rate alone, in the high-pressure limit, so a small molecule at a reactor's pressure can be far slower, and a surface far faster. The rates aren't checked against measurements, and an error of 10 kJ/mol changes one 8-fold at 300 °C. The methods share their entropies, whose error can be tenfold too, and isn't in the spread.", "200 °C": {"log10_of_the_rate_per_s": {"ωB97M-V": -3.7, "PBE0-D3(BJ)": -3.5, "r²SCAN-D4": -7.7, "ωB97M(2)": -24.4, "CCSD(T)": -14.1}, "spread_across_methods_in_powers_of_ten": 20.9, "in_ωB97M-V": {"set_by": "the products' parting", "ΔH_kJ_per_mol": 229, "log10_of_the_prefactor_of_exp(−ΔH/RT)_per_s": 21.6}}, "300 °C": {"log10_of_the_rate_per_s": {"ωB97M-V": 0.7, "PBE0-D3(BJ)": 0.8, "r²SCAN-D4": -2.6, "ωB97M(2)": -16.4, "CCSD(T)": -7.9}, "spread_across_methods_in_powers_of_ten": 17.3, "in_ωB97M-V": {"set_by": "the products' parting", "ΔH_kJ_per_mol": 228, "log10_of_the_prefactor_of_exp(−ΔH/RT)_per_s": 21.5}}, "400 °C": {"log10_of_the_rate_per_s": {"ωB97M-V": 3.8, "PBE0-D3(BJ)": 3.9, "r²SCAN-D4": 1.0, "ωB97M(2)": -10.8, "CCSD(T)": -3.5}, "spread_across_methods_in_powers_of_ten": 14.7, "in_ωB97M-V": {"set_by": "the products' parting", "ΔH_kJ_per_mol": 227, "log10_of_the_prefactor_of_exp(−ΔH/RT)_per_s": 21.4}}}, "species": [{"species": "Fe(chd)(CO)3", "name": "tricarbonyl(1,3-cyclohexadiene)iron", "formula": "C9H8FeO3", "spin": "singlet", "spins_tried": ["singlet", "triplet"], "starts_relaxed": {"by the learned potential": 30, "by DFT, until clearly higher": 4}, "in_PBE0-D3(BJ)": {"bonds_to_the_centre": [{"ligand": "chd", "count": 1, "binds": "by 4 of its 4 possible donor atoms", "distances_Å": {"Fe–C": [2.032, 2.033, 2.086, 2.087]}, "sum_of_those_bonds'_orders": 1.46, "ligand's_intrinsic_charge_e": -0.31}, {"ligand": "CO", "count": 1, "distances_Å": {"Fe–C": 1.754}, "bond_order": 0.81, "relaxed_force_constant_N_per_m": 339, "ligand's_intrinsic_charge_e": -0.11}, {"ligand": "CO", "count": 2, "distances_Å": {"Fe–C": 1.77}, "bond_order": 0.85, "relaxed_force_constant_N_per_m": 305, "ligand's_intrinsic_charge_e": -0.11}], "angles_degrees": {"C–Fe–C": [93, 101], "C–Fe–chd": [116, 121]}, "centre's_charge_e": {"intrinsic": 0.64, "Bader": 0.75}, "dipole_moment_D": 2.62, "highest_filled_level_eV": -6.68, "orbital_gap_eV": 6.1, "zero_point_energy_kJ_per_mol": 400.9, "entropy_at_298_K_J_per_mol_K": 449, "strongest_harmonic_infrared_bands_[cm⁻¹,km/mol]": [[604, 80], [660, 98], [672, 144], [2093, 1827], [2150, 792]], "atoms_Å": "Fe 0.000 0.000 0.000; C 1.167 2.296 1.483; C -0.291 2.688 1.233; C -0.861 1.899 0.081; C -0.091 1.706 -1.100; C 1.251 1.345 -0.870; C 1.605 1.235 0.504; H 1.826 3.165 1.389; H 1.298 1.925 2.501; H -0.375 3.757 1.012; H -0.896 2.514 2.125; H -1.934 1.987 -0.053; H -0.516 1.707 -2.096; H 1.908 1.055 -1.680; H 2.564 0.776 0.719; C -0.376 -0.323 1.682; O -0.609 -0.486 2.787; C 1.046 -1.378 -0.375; O 1.744 -2.251 -0.597; C -1.409 -0.718 -0.797; O -2.335 -1.155 -1.298"}}, {"species": "Fe(CO)3", "name": "tricarbonyliron", "formula": "C3FeO3", "spin": "triplet", "⟨S²⟩_in_ωB97M-V": 2.057, "spins_tried": ["singlet", "triplet"], "electronic_energies_of_other_low_spins_over_this_one_kJ_per_mol": {"broken-symmetry singlet (a mixture of spins, with ⟨S²⟩ = 1.02 in ωB97M-V)": {"ωB97M-V": 37.9, "PBE0-D3(BJ)": 38.6, "r²SCAN-D4": 41.5, "ωB97M(2)": 28.7}}, "starts_relaxed": {"by the learned potential": 34, "by DFT, until clearly higher": 11}, "in_PBE0-D3(BJ)": {"bonds_to_the_centre": [{"ligand": "CO", "count": 2, "distances_Å": {"Fe–C": 1.838}, "bond_order": 0.8, "relaxed_force_constant_N_per_m": 224, "ligand's_intrinsic_charge_e": -0.15}, {"ligand": "CO", "count": 1, "distances_Å": {"Fe–C": 1.802}, "bond_order": 0.88, "relaxed_force_constant_N_per_m": 251, "ligand's_intrinsic_charge_e": -0.21}], "angles_degrees": {"C–Fe–C": [101, 158]}, "centre's_charge_e": {"intrinsic": 0.52, "Bader": 0.73}, "centre's_intrinsic_spin_population": 2.01, "dipole_moment_D": 1.21, "highest_filled_level_eV": -6.38, "orbital_gap_eV": 3.58, "zero_point_energy_kJ_per_mol": 61.9, "entropy_at_298_K_J_per_mol_K": 372, "strongest_harmonic_infrared_bands_[cm⁻¹,km/mol]": [[460, 81], [482, 7], [544, 107], [2068, 1134], [2078, 2393]], "atoms_Å": "Fe 0.000 0.000 0.000; C 0.002 -1.808 -0.332; O 0.034 -2.916 -0.591; C -0.336 1.573 0.890; O -0.515 2.577 1.395; C 0.867 0.613 -1.456; O 1.419 1.001 -2.378"}}, {"species": "chd", "name": "1,3-cyclohexadiene", "formula": "C6H8", "smiles": "C1=CCCC=C1", "spin": "singlet"}], "notes_on_the_results": {"doubts": ["ωB97M-V's reaction energy is 95 kJ/mol below CCSD(T)'s 336 (both electronic), so the main value is unsure.", "The reaction energy by ωB97M(2) lies 151 kJ/mol outside the range of ωB97M-V, PBE0-D3(BJ) and r²SCAN-D4. Either side may be wrong, as where one determinant describes a species badly.", "CCSD(T) is unsure for Fe(chd)(CO)3, whose T1 diagnostic is 0.047.", "CCSD(T) is unsure for Fe(CO)3, whose T1 diagnostic is 0.051."]}, "run_times": ["search over shapes, conformers and spins, with the learned potential OrbMol-v2, 3 runs (7 to 21 atoms): 26 to 226 s each on 4 vCPUs (AMD EPYC).", "PBE0-D3(BJ) relaxations and vibrations, in the DFT code (21 atoms): 1,432 s on 8 vCPUs (AMD EPYC).", "single points in four functionals, with PBE0's charges and bond orders, in the DFT code (21 atoms): 322 s on 8 vCPUs (AMD EPYC).", "PBE0-D3(BJ) relaxations and vibrations, in the DFT code, 2 runs (7 to 14 atoms): 26 to 2,592 s each on 4 vCPUs (AMD EPYC).", "single points in four functionals, with PBE0's charges and bond orders, in the DFT code, 3 runs (7 to 14 atoms): 58 to 135 s each on 4 vCPUs (AMD EPYC).", "CCSD(T) in a triple-zeta basis, and MP2 in a quadruple-zeta one, in the DFT code (21 atoms): 45 s on one H200.", "CCSD(T) in a triple-zeta basis, and MP2 in a quadruple-zeta one, in the DFT code, in which at least one calculation stopped for want of memory (7 atoms): 785 s on 8 vCPUs (AMD EPYC).", "CCSD(T) in a triple-zeta basis, and MP2 in a quadruple-zeta one, in the DFT code, 2 runs (7 to 14 atoms): 39 to 1,019 s each on 16 vCPUs (AMD EPYC).", "PBE0-D3(BJ) single points of the two unrelaxed fragments, in the DFT code (7 atoms): 27 s on 8 vCPUs (AMD EPYC)."]}